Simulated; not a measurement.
{"formula": "ZnTe", "space_group": "P6_3mc", "property": "band gap under pressure", "method": {"name": "r²SCAN+rVV10, from cells of slightly less and more volume with the shape and atoms relaxed, at 0 K", "program": "dft", "known_error": "In our tests of r²SCAN on nine mostly stiff crystals without moments, the gap's dE/d ln V was on average 1.0 eV from the measured one and its dE/dP 7 meV per GPa, though a soft crystal's error per GPa can be many times that."}, "notes": ["The slopes leave out spin–orbit coupling, which can change them.", "The remaining notes are on the crystal's structure and ground state.", "A crystal with this formula and space group has been made, but this one began from another, predicted structure, and needn't have the same arrangement of atoms.", "The gap in r²SCAN+rVV10 is typically 20 to 30% too narrow, by our tests.", "With spin–orbit coupling a gap in r²SCAN+rVV10 is usually too narrow, so it needn't be nearer the real one than the gap without."], "structure": {"cell": {"a": 4.297, "c": 28.127}, "sites": [["Zn", "2a", 0, 0, 0], ["Zn", "2b", "1/3", "2/3", 0.1248], ["Zn", "2b", "1/3", "2/3", 0.3752], ["Zn", "2b", "1/3", "2/3", 0.7499], ["Te", "2a", 0, 0, 0.0936], ["Te", "2b", "1/3", "2/3", 0.2184], ["Te", "2b", "1/3", "2/3", 0.4687], ["Te", "2b", "1/3", "2/3", 0.8438]], "relaxed_in": "r²SCAN+rVV10", "starting_structure": "a guess, made by putting other elements into another crystal's structure, and relaxing or resizing it with learned potentials"}, "values": {"gap_slope_with_pressure_meV_per_GPa": 97.1, "gap_slope_with_log_volume_eV": -5.08, "least_direct_gap_slope_with_log_volume_eV": -5.08, "hydrostatic_bulk_modulus_GPa": 52.3}, "measured": ["Measured on ZnTe (F-43m): bulk modulus 51 GPa.", "Measured on ZnTe (F-43m): bulk modulus 50 GPa.", "Measured on ZnTe (zincblende, F-43m): bulk modulus 51 GPa.", "Measured on ZnTe (F-43m): pressure slope of the gap 83 meV/GPa.", "Measured on ZnTe (zincblende, F-43m): pressure slope of the gap 83 meV/GPa (direct gap)."], "ground_state": {"method": "r²SCAN+rVV10", "program": "dft", "energy_above_hull_meV_per_atom": 0, "band_gap_eV": 1.85, "band_gap_with_spin_orbit_eV": 1.58, "magnetic_order": "none"}, "notes_on_the_results": {"notes": ["With 2% less and more volume (steps of 0.02 in ln V), and the shape and atoms relaxed, the pressure changes by +1.09 and −1.00 GPa, which is a bulk modulus of 52.3 GPa. Each 1% of volume changes a by 0.34% and c by 0.32%.", "The r²SCAN+rVV10 gap changes by +102 meV when squeezed and by −101 meV when stretched, so dE/d ln V is −5.08 eV and dE/dP is 97.1 meV per GPa.", "The gap stays direct, so the least direct gap has nearly the same slope."]}, "run_times": {"this_property": ["r²SCAN+rVV10 relaxation in a fixed cell, 5 runs (16 atoms, 162 k-points): from 17 s (1 step) to 23 s (3 steps) on 16 vCPUs (AMD EPYC), summing to 1.8 min.", "r²SCAN+rVV10 single point with band energies, 3 runs (16 atoms, 27 k-points): from 9 s (bands at 20 k-points) to 19 s (bands at 26 k-points) on 16 vCPUs, summing to 45 s.", "Together these used 40 vCPU-minutes."]}}